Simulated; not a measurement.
{"formula": "Ca6PtAg", "space_group": "Amm2", "property": "relaxed structure and formation energy", "method": {"name": "r²SCAN", "program": "our DFT code", "known_error": "On alloys and other crystals with few anions or none in our tests, it missed measured formation enthalpies by 0.05 eV per atom and volumes by 1.5% on average. Its competing phases and elements may have used any of our builds. Put on one zero, their energies agreed within 0.13 meV per atom in nine of ten, but about one magnetic run in fifty ended in another state."}, "notes": ["A learned potential took the relaxation's first steps, and DFT finished it. No distortion of lower symmetry was looked for, except any that an order of spins or orbitals brings, so the crystal may be unstable against one.", "The values with spin–orbit coupling rest on a further run, with no atom moved. All the others leave it out. In our tests on six compounds, our DFT code and VASP differed by 0.01 eV per atom on average in the coupling's effect on the formation energy.", "The hull is built from a list of measured and predicted phases of these elements, in the same method. Most of those were relaxed by a learned potential and then loosely by DFT, which in a few left the potential's cell as it was.", "In our tests the cohesive energies of 22 transition metals missed by 0.4 eV per atom on average, and a compound carries its elements' errors in proportion.", "The states at the Fermi level are averaged over about 0.1 eV.", "A label such as Ca1 counts that element's sites, in the structure's order.", "The formation energy is relative to fcc Ca, fcc Pt and fcc Ag.", "Our list of phases has no other structure of this formula, so none was compared."], "values": {"formation_energy_eV_per_atom": -0.401, "energy_above_hull_meV_per_atom": 12, "cohesive_energy_eV_per_atom": 3.03, "band_gap_eV": 0.0, "states_at_fermi_level_per_eV_per_atom": 0.71, "unenhanced_sommerfeld_coefficient_mJ_per_K2_per_mol_of_atoms": 1.67, "density_g_per_cm3": 3.47, "volume_Å3_per_atom": 32.48, "magnetic_order": "none", "formation_energy_with_spin_orbit_eV_per_atom": -0.39, "band_gap_with_spin_orbit_eV": 0.0, "states_at_fermi_level_with_spin_orbit_per_eV_per_atom": 0.7, "dimensions_of_bonding": 3, "is_polar": true, "nearest_neighbours_Å": {"Ca–Pt": 2.93, "Ca–Ag": 3.12}, "neighbours": {"Ca1": "2 Pt at 2.93 Å (90° apart) and 4 Ca at 3.67 Å", "Ca2": "2 Ag at 3.13 Å (83° apart) and 8 Ca (4 at 3.88 and 4 at 3.96 Å)", "Ca3": "2 Pt at 3.03 Å (87° apart), 1 Ag at 3.35 Å and 11 Ca at 3.37 to 4.16 Å", "Ca4": "2 Ag at 3.12 Å, 1 Pt at 3.17 Å and 11 Ca at 3.60 to 4.17 Å", "Pt": "8 Ca (2 at 2.93, 4 at 3.03 and 2 at 3.17 Å)", "Ag": "8 Ca (4 at 3.12, 2 at 3.13 and 2 at 3.35 Å)"}, "lowest_mixture_of_other_formulas": [{"formula": "Ca3Ag", "space_group": "Pnma", "share_of_atoms": 0.5, "formation_energy_eV_per_atom": -0.178, "structure_is_by_analogy": true}, {"formula": "Ca5Pt2", "space_group": "C2/c", "share_of_atoms": 0.35, "formation_energy_eV_per_atom": -0.738, "structure_is_from": "the Materials Project"}, {"formula": "Ca5Pt", "space_group": "Pnma", "share_of_atoms": 0.15, "formation_energy_eV_per_atom": -0.432, "structure_is_by_analogy": true}], "energy_above_that_mixture_meV_per_atom": 12}, "structure": {"cell": {"a": 9.562, "b": 4.158, "c": 13.07}, "sites": [["Ca", "2a", 0, 0, 0], ["Ca", "2b", 0.5, 0, 0.1518], ["Ca", "4c", 0.1761, 0, 0.7327], ["Ca", "4c", 0.3043, 0, 0.4369], ["Pt", "2a", 0, 0, 0.3417], ["Ag", "2b", 0.5, 0, 0.8304]], "relaxed_in": "r²SCAN", "before_relaxation": {"source": "a guess, made by putting other elements into another crystal's structure, and relaxing or resizing it with learned potentials", "space_group": "Amm2", "cell": {"a": 9.669, "b": 4.161, "c": 12.921}, "sites": [["Ca", "2a", 0, 0, 0], ["Ca", "2b", 0.5, 0, 0.1506], ["Ca", "4c", 0.1757, 0, 0.7307], ["Ca", "4c", 0.3044, 0, 0.4363], ["Pt", "2a", 0, 0, 0.3392], ["Ag", "2b", 0.5, 0, 0.8293]]}}, "notes_on_the_results": {"notes": ["The relaxed crystal is itself among the listed phases, one built by analogy with a form of Ca₆RhPt.", "No lower state came from starting with parallel or opposed spins. The first, coarse run had moments, which died in the relaxation."]}, "run_times": {"relaxation_and_ground_state": ["The learned potential PET-MAD, first guess at the structure, which DFT may not use (8 atoms): 19 s on 4 vCPUs (AMD EPYC).", "Our DFT code, r²SCAN single point, 9 runs (8 atoms): from 16 s (144 k-points, light settings) to 71 s (144 k-points, spin-polarised, light settings) on 4 vCPUs (AMD EPYC), summing to 6.4 min.", "Our DFT code, r²SCAN single point, 3 runs (spin-polarised, light settings): from 21 s (8 atoms, 144 k-points) to 79 s (16 atoms, 80 k-points) on 16 vCPUs (AMD EPYC), summing to 2.0 min.", "Our DFT code, r²SCAN relaxation (8 atoms, 162 k-points, spin-polarised, 4 steps): 39 s on 16 vCPUs (AMD EPYC).", "Our DFT code, r²SCAN single point with band energies (8 atoms, 160 k-points, bands at 168 k-points): 14 s on 16 vCPUs (AMD EPYC).", "Our DFT code, r²SCAN single point with density of states (8 atoms, 96 k-points, 768-point k-mesh for the density of states): 18 s on 16 vCPUs (AMD EPYC).", "Our DFT code, r²SCAN+SOC single point with density of states (8 atoms, 96 k-points, 768-point k-mesh for the density of states): 55 s on 16 vCPUs (AMD EPYC).", "Together these used 93 vCPU-minutes."]}}